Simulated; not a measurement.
{"formula": "SrMg2Zn6", "space_group": "Immm", "property": "relaxed structure and formation energy", "method": {"name": "r²SCAN", "program": "dft", "known_error": "On alloys and other crystals with few anions or none in our tests, it missed measured formation enthalpies by 0.05 eV per atom and volumes by 1.5% on average. Its competing phases and elements may have used any of our builds. Put on one zero, their energies agreed within 0.13 meV per atom in nine of ten, but about one magnetic run in fifty ended in another state."}, "notes": ["DFT took every step of the relaxation. No distortion of lower symmetry was looked for, except any that an order of spins or orbitals brings, so the crystal may be unstable against one.", "The hull is built from a list of measured and predicted phases of these elements, in the same method. Most of those were relaxed by a learned potential and then loosely by DFT, which in a few left the potential's cell as it was.", "The states at the Fermi level are averaged over about 0.1 eV.", "A label such as Zn1 counts that element's sites, in the structure's order.", "The formation energy is relative to fcc Sr (ferromagnetic in r²SCAN, unlike the real metal; the moments lower that metal by about 8 meV per Sr atom), hcp Mg and hcp Zn.", "Our list of phases has no other structure of this formula, so none was compared."], "caution": "Some of these results are doubtful; see the notes after them.", "values": {"formation_energy_eV_per_atom": -0.106, "energy_above_hull_meV_per_atom": 103, "cohesive_energy_eV_per_atom": 1.67, "band_gap_eV": 0.0, "states_at_fermi_level_per_eV_per_atom": 0.38, "unenhanced_sommerfeld_coefficient_mJ_per_K2_per_mol_of_atoms": 0.89, "density_g_per_cm3": 4.8, "volume_Å3_per_atom": 20.32, "magnetic_order": "none", "dimensions_of_bonding": 3, "is_polar": false, "nearest_neighbours_Å": {"Zn–Zn": 2.43, "Mg–Zn": 2.74, "Sr–Zn": 3.14}, "neighbours": {"Sr": "12 Zn (4 at 3.14 and 8 at 3.48 Å)", "Mg": "10 Zn (2 at 2.74, 4 at 2.87 and 4 at 3.01 Å) and 1 Mg at 3.11 Å", "Zn1": "3 Zn (1 at 2.43 and 2 at 2.47 Å), 4 Mg at 2.87 Å and 2 Sr at 3.14 Å", "Zn2": "4 Zn (1 at 2.47, 2 at 2.61 and 1 at 3.06 Å), 3 Mg (1 at 2.74 and 2 at 3.01 Å) and 2 Sr at 3.48 Å"}, "shortest_distances_of_other_pairs_Å": {"Sr–Mg": 3.9}, "lowest_mixture_of_other_formulas": [{"formula": "SrMgZn5", "space_group": "Pnma", "share_of_atoms": 0.737, "formation_energy_eV_per_atom": -0.232, "structure_is_by_analogy": true}, {"formula": "MgZn2", "space_group": "P6_3/mmc", "share_of_atoms": 0.193, "formation_energy_eV_per_atom": -0.165, "structure_is_from": "the Materials Project"}, {"formula": "SrMg9Zn2", "space_group": "I4_1/amd", "share_of_atoms": 0.07, "formation_energy_eV_per_atom": -0.096, "structure_is_from": "Alexandria"}], "energy_above_that_mixture_meV_per_atom": 103, "lower_form_from_a_second_start": {"space_group": "Immm", "cell": {"a": 4.475, "b": 7.329, "c": 11.265}, "sites": [["Sr", "2a", 0, 0, 0], ["Mg", "4j", 0.5, 0, 0.3615], ["Zn", "4h", 0, 0.1703, 0.5], ["Zn", "8l", 0, 0.1884, 0.2808]]}}, "structure": {"cell": {"a": 4.158, "b": 7.145, "c": 12.313}, "sites": [["Sr", "2a", 0, 0, 0], ["Mg", "4j", 0.5, 0, 0.3737], ["Zn", "4h", 0, 0.1699, 0.5], ["Zn", "8l", 0, 0.2856, 0.3107]], "relaxed_in": "r²SCAN", "before_relaxation": {"source": "a calculated one from the Alexandria database", "space_group": "Immm", "cell": {"a": 4.149, "b": 7.272, "c": 12.525}, "sites": [["Sr", "2a", 0, 0, 0], ["Mg", "4j", 0.5, 0, 0.3741], ["Zn", "4h", 0, 0.1699, 0.5], ["Zn", "8l", 0, 0.2923, 0.3117]]}}, "notes_on_the_results": {"notes": ["Started from a learned potential's guess instead, DFT relaxes the crystal into another form, with space group Immm and 20.52 Å³ per atom, which is 4 meV per atom lower.", "Neighbours in that form: Sr has 8 Zn (4 at 3.29 and 4 at 3.45 Å). Mg has 10 Zn (4 at 2.78, 2 at 2.79 and 4 at 3.00 Å) and 1 Mg at 3.12 Å. Zn1 has 3 Zn (2 at 2.47 and 1 at 2.50 Å), 4 Mg at 3.00 Å and 2 Sr at 3.29 Å. Zn2 has 4 Zn (1 at 2.47, 2 at 2.51 and 1 at 2.76 Å), 3 Mg (2 at 2.78 and 1 at 2.79 Å) and 1 Sr at 3.45 Å. The shortest Sr–Mg distance is 3.98 Å.", "The other values and the later notes are of the crystal, and not of that form.", "No lower state came from starting with parallel spins."]}, "run_times": {"relaxation_and_ground_state": ["The learned potential PET-MAD, first guess at the structure, which DFT may not use (9 atoms): 13 s on 4 vCPUs (AMD EPYC).", "r²SCAN single point, 10 runs (9 atoms): from 12 s (192 k-points, light settings) to 38 s (192 k-points, spin-polarised, light settings) on 4 vCPUs (Intel Xeon), summing to 3.9 min.", "r²SCAN relaxation, 3 runs (9 atoms): from 7 s (243 k-points, 4 steps) to 19 s (480 k-points, 4 steps) on 16 vCPUs, summing to 34 s.", "r²SCAN relaxation (9 atoms, 96 k-points, 4 steps): 27 s on 4 vCPUs (Intel Xeon).", "r²SCAN single point with band energies (9 atoms, 240 k-points, bands at 192 k-points): 6 s on 16 vCPUs (AMD EPYC).", "Together these used 29 vCPU-minutes."]}}